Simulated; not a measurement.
{"formula": "NaCdSb", "space_group": "Pnma", "property": "Mössbauer parameters", "of": {"nucleus": "121Sb"}, "method": {"name": "r²SCAN+rVV10", "program": "dft", "known_error": "In our tests its isomer shifts missed 16 measured ones by 0.5 mm/s on average, and its quadrupole couplings missed 83 measured ones of various elements, three of them Sb's, by 10% in the median."}, "notes": ["The parameters are for atoms at rest. Velocities are for the γ ray of 37.13 keV. The coupling is eQVzz, for the ground level's tabulated quadrupole moment Q of −543 mb (Stone, IAEA, INDC(NDS)-0833, 2021).", "The isomer shift is against InSb, from the density at the nucleus by a straight line that is fitted to the measured shifts of 16 sites. In our tests that line put InSb itself at +0.47 mm/s, and not at zero. How well it ranks similar crystals hasn't been tested.", "Spin–orbit coupling is left out, which can move the gradients at and beside Sb. In our tests it moved some heavy elements' by next to nothing, and Bi's in Bi₂Se₃ by over half.", "The remaining notes are on the crystal's structure and ground state.", "A real form can lie above another if it is made at high pressure or temperature. DFT can also misrank two forms, as r²SCAN puts rutile above anatase, and hcp Co above bcc.", "The ground state's two gaps alone don't show whether spin–orbit coupling has inverted the bands.", "With spin–orbit coupling a gap in r²SCAN+rVV10 is usually too narrow, unless the bands are inverted, so it needn't be nearer the real one than the gap without."], "caution": "The crystal's structure or ground state is in some doubt; see the notes after the results.", "values": {"sites": {"Sb": {"isomer_shift_mm_per_s": 0.77, "quadrupole_coupling_mm_per_s": 4.48, "Vzz_1e21_V_per_m2": -10.2, "asymmetry": 0.67, "Vzz_axis": "at 82° to its shortest bond (to Cd)"}}}, "structure": {"cell": {"a": 7.922, "b": 4.71, "c": 8.49}, "sites": [["Na", "4c", 0.0148, 0.25, 0.1806], ["Cd", "4c", 0.1495, 0.25, 0.5761], ["Sb", "4c", 0.2747, 0.25, 0.8943]], "relaxed_in": "r²SCAN+rVV10", "starting_structure": "a calculated one from the Materials Project"}, "ground_state": {"method": "r²SCAN+rVV10", "program": "dft", "energy_above_hull_meV_per_atom": 10, "magnetic_order": "none"}, "notes_on_the_results": {"notes": ["By Löwdin's projections, Sb's valence shell holds 1.79 s and 4.66 p electrons, of which the p orbital along the axis of Vzz holds 1.61 electrons, and the two across it 1.53 each on average. These counts move charge from anions to cations, so they compare only between sites with like neighbours, and to about 0.03 electron. In our tests an imbalance of under 0.2 electron followed the gradient poorly. In a few test crystals an s electron was worth about −19 mm/s of shift, and a p electron +1.", "The remaining notes are on the crystal's structure and ground state.", "The crystal lies 10 meV per atom above another structure of this formula, one from our own calculations in space group P6_3mc.", "In r²SCAN+rVV10, a gap as narrow as this crystal's is often half the real one, or less."]}, "run_times": {"this_property": ["r²SCAN+rVV10 single point with electric field gradients (12 atoms, 128 k-points): 29 s on 4 vCPUs (AMD EPYC).", "r²SCAN+rVV10 single point (12 atoms, 128 k-points): 39 s on 4 vCPUs (AMD EPYC).", "Together these used 4.5 vCPU-minutes."]}}